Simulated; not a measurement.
{"formula": "Ni3PdO", "space_group": "Pm-3m", "property": "relaxed structure and formation energy", "method": {"name": "r²SCAN", "program": "dft", "known_error": "On magnetic metals in our tests, it missed measured formation enthalpies by 0.08 eV per atom and volumes by 2% on average. Its competing phases and elements may have used any of our builds. Put on one zero, their energies agreed within 0.13 meV per atom in nine of ten, but about one magnetic run in fifty ended in another state."}, "notes": ["A learned potential took the relaxation's first steps, and DFT finished it. No distortion of lower symmetry was looked for, except any that an order of spins or orbitals brings, so the crystal may be unstable against one.", "The hull is built from a list of measured and predicted phases of these elements, in the same method. Most of those were relaxed by a learned potential and then loosely by DFT, which in a few left the potential's cell as it was.", "In our tests the cohesive energies of 22 transition metals missed by 0.4 eV per atom on average, and a compound carries its elements' errors in proportion.", "The states at the Fermi level are averaged over about 0.1 eV.", "Our list of phases has no other structure of this formula, so none was compared.", "r²SCAN can give a metal moments that are too large, or that the real one lacks, and can choose the wrong order."], "caution": "Some of these results are doubtful; see the notes after them.", "values": {"formation_energy_eV_per_atom": -0.214, "energy_above_hull_meV_per_atom": 259, "cohesive_energy_eV_per_atom": 4.39, "band_gap_eV": 0.0, "states_at_fermi_level_per_eV_per_atom": 0.73, "unenhanced_sommerfeld_coefficient_mJ_per_K2_per_mol_of_atoms": 1.72, "density_g_per_cm3": 8.94, "volume_Å3_per_atom": 11.08, "magnetic_order": "ferromagnetic", "kind_of_order_is_decided_in_this_method": false, "net_moment_μB_per_formula_unit": 1.87, "dimensions_of_bonding": 3, "is_polar": false, "nearest_neighbours_Å": {"Ni–O": 1.91, "Ni–Pd": 2.7}, "neighbours": {"Ni": "2 O at 1.91 Å (180° apart), 8 Ni at 2.70 Å and 4 Pd at 2.70 Å", "Pd": "12 Ni at 2.70 Å [cuboctahedron]", "O": "6 Ni at 1.91 Å [ONi₆ octahedron]"}, "shortest_distances_of_other_pairs_Å": {"Pd–Pd": 3.81}, "lowest_mixture_of_other_formulas": [{"formula": "NiO", "space_group": "Fm-3m", "share_of_atoms": 0.4, "formation_energy_eV_per_atom": -1.167, "structure_is_from": "the Materials Project"}, {"formula": "Ni", "share_of_atoms": 0.333}, {"formula": "NiPd3", "space_group": "P4/mmm", "share_of_atoms": 0.267, "formation_energy_eV_per_atom": -0.023, "structure_is_by_analogy": true}], "energy_above_that_mixture_meV_per_atom": 259}, "structure": {"cell": {"a": 3.813}, "sites": [["Ni", "3c", 0, 0.5, 0.5], ["Pd", "1a", 0, 0, 0], ["O", "1b", 0.5, 0.5, 0.5]], "relaxed_in": "r²SCAN", "before_relaxation": {"source": "a calculated one from the Alexandria database", "space_group": "Pm-3m", "cell": {"a": 3.913}, "sites": [["Ni", "3c", 0, 0.5, 0.5], ["Pd", "1a", 0, 0, 0], ["O", "1b", 0.5, 0.5, 0.5]]}}, "notes_on_the_results": {"notes": ["Another state ties with parallel spins, which are shown by convention.", "The formation energy is relative to ferromagnetic fcc Ni, fcc Pd (ferromagnetic in r²SCAN, unlike the real metal; the moments lower that metal by about 10 meV per Pd atom) and O₂ molecules.", "The magnetic order is undecided, since the lowest states are too close to rank with confidence."]}, "run_times": {"relaxation_and_ground_state": ["The learned potential PET-OMat, first guess at the structure, which DFT may not use (5 atoms): 10 s on 4 vCPUs (AMD EPYC).", "r²SCAN single point, 16 runs: from 5 s (5 atoms, 9×9×9 k-mesh, light settings) to 19 s (5 atoms, 1,458 k-points, spin-polarised) on 4 vCPUs (AMD EPYC), summing to 2.9 min.", "r²SCAN single point, 2 runs (spin-polarised): 8 s (10 atoms, 9×9×9 k-mesh) and 13 s (20 atoms, 256 k-points, light settings) on 16 vCPUs (AMD EPYC).", "r²SCAN relaxation, 3 runs (5 atoms, 686 k-points, spin-polarised): from 14 s (7 steps) to 18 s (5 steps) on 4 vCPUs (AMD EPYC), summing to 48 s.", "r²SCAN relaxation, 2 runs (spin-polarised): 12 s (10 atoms, 7×7×7 k-mesh, 7 steps) and 12 s (5 atoms, 1,458 k-points, 5 steps) on 16 vCPUs (AMD EPYC).", "r²SCAN single point with band energies (5 atoms, 1,458 k-points, bands at 140 k-points, spin-polarised): 16 s on 4 vCPUs (AMD EPYC).", "Together these used 28 vCPU-minutes."]}}